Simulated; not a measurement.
{"formula": "Ta8Nb", "space_group": "I4/mmm", "property": "relaxed structure and formation energy", "method": {"name": "r²SCAN", "program": "dft", "known_error": "On alloys and other crystals with few anions or none in our tests, it missed measured formation enthalpies by 0.05 eV per atom and volumes by 1.5% on average. Its competing phases and elements may have used one too. Put on one zero, their energies agreed within 0.13 meV per atom in nine of ten, but about one magnetic run in fifty ended in another state."}, "notes": ["A learned potential took the relaxation's first steps, and DFT finished it. No distortion of lower symmetry was looked for, except any that an order of spins or orbitals brings, so the crystal may be unstable against one.", "The values with spin–orbit coupling rest on a further run, with no atom moved. All the others leave it out.", "The hull is built from a list of measured and predicted phases of these elements, in the same method. Most of those were relaxed by a learned potential and then loosely by DFT, which in a few left the potential's cell as it was.", "In our tests the cohesive energies of 22 transition metals missed by 0.4 eV per atom on average, and a compound carries its elements' errors in proportion.", "The states at the Fermi level are averaged over about 0.1 eV.", "A label such as Ta1 counts that element's sites, in the structure's order.", "The formation energy is relative to bcc Ta and bcc Nb.", "Our list of phases has no other structure of this formula, so none was compared."], "structure": {"cell": {"a": 9.913, "c": 3.303}, "sites": [["Ta", "8h", 0.3336, 0.3336, 0], ["Ta", "8i", 0.334, 0, 0], ["Nb", "2a", 0, 0, 0]], "relaxed_in": "r²SCAN", "before_relaxation": {"source": "a calculated one from the Alexandria database", "space_group": "I4/mmm", "cell": {"a": 9.938, "c": 3.321}, "sites": [["Ta", "8h", 0.3335, 0.3335, 0], ["Ta", "8i", 0.3341, 0, 0], ["Nb", "2a", 0, 0, 0]]}}, "values": {"formation_energy_eV_per_atom": -0.001, "energy_above_hull_meV_per_atom": 8, "cohesive_energy_eV_per_atom": 7.79, "band_gap_eV": 0.0, "states_at_fermi_level_per_eV_per_atom": 1.3, "unenhanced_sommerfeld_coefficient_mJ_per_K2_per_mol_of_atoms": 3.06, "density_g_per_cm3": 15.77, "volume_Å3_per_atom": 18.03, "magnetic_order": "none", "formation_energy_with_spin_orbit_eV_per_atom": -0.002, "band_gap_with_spin_orbit_eV": 0.0, "states_at_fermi_level_with_spin_orbit_per_eV_per_atom": 1.32, "dimensions_of_bonding": 3, "is_polar": false, "nearest_neighbours_Å": {"Ta–Ta": 2.85, "Ta–Nb": 2.86}, "neighbours": {"Ta1": "2 Nb at 2.86 Å and 12 Ta (6 at 2.86 to 2.87 and 6 at 3.30 to 3.31 Å)", "Ta2": "13 Ta (8 at 2.85 to 2.86 and 5 at 3.29 to 3.31 Å) and 1 Nb at 3.31 Å", "Nb": "12 Ta (8 at 2.86 and 4 at 3.31 Å) and 2 Nb at 3.30 Å"}, "lowest_mixture_of_other_formulas": [{"formula": "Ta", "space_group": "P-42_1m", "share_of_atoms": 0.815, "formation_energy_eV_per_atom": -0.01, "lies_below_the_elements_reference": true, "structure_is_from": "the Materials Project"}, {"formula": "Ta2Nb3", "space_group": "C2/m", "share_of_atoms": 0.185, "formation_energy_eV_per_atom": -0.005, "structure_is_by_analogy": true}], "energy_above_that_mixture_meV_per_atom": 8}, "notes_on_the_results": {"notes": ["The relaxed crystal is itself among the listed phases, one from Alexandria.", "No lower state came from starting with parallel or opposed spins. The first, coarse run had moments, which died in the relaxation."]}, "run_times": {"relaxation_and_ground_state": ["The learned potential PET-MAD, first guess at the structure, which DFT may not use (9 atoms): 12 s on 4 vCPUs (AMD EPYC).", "r²SCAN single point, 12 runs: from 10 s (9 atoms, 81 k-points, spin-polarised) to 41 s (9 atoms, 192 k-points, spin-polarised, light settings) on 4 vCPUs (AMD EPYC), summing to 4.3 min.", "r²SCAN relaxation, 2 runs (9 atoms, 375 k-points, spin-polarised, 5 steps): 16 to 18 s each on 16 vCPUs (AMD EPYC).", "r²SCAN single point with band energies (9 atoms, 375 k-points, bands at 134 k-points): 9 s on 16 vCPUs (AMD EPYC).", "r²SCAN single point with density of states (9 atoms, 135 k-points, 1,080-point k-mesh for the density of states): 16 s on 4 vCPUs (AMD EPYC).", "r²SCAN+SOC single point with density of states (9 atoms, 135 k-points, 1,080-point k-mesh for the density of states): 22 s on 16 vCPUs (AMD EPYC).", "Together these used 36 vCPU-minutes."]}}